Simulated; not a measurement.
{"formula": "BaMg2RhIn", "space_group": "P4/mmm", "property": "magnetic ground state among collinear orders", "method": {"name": "r²SCAN", "program": "dft", "known_error": "On metals with no moment on V to Ni or in an f shell in our tests, it told rightly whether a magnet has a net moment or is an antiferromagnet in 4 of 7, gave moments to 7 of 18 that have no magnetic order, and made weak magnets' moments several times too large. Its competing phases and elements may have used any of our builds. Put on one zero, their energies agreed within 0.13 meV per atom in nine of ten, but about one magnetic run in fifty ended in another state."}, "notes": ["The moments are spins alone, and a site's is that within a sphere whose radius is about 0.4 of its atom's shortest bond.", "The polarisation is averaged over about 0.1 eV."], "caution": "Some of these results are doubtful; see the notes after them.", "structure": {"cell": {"a": 5.104, "c": 5.181}, "sites": [["Ba", "1a", 0, 0, 0], ["Mg", "2e", 0, 0.5, 0.5], ["Rh", "1d", 0.5, 0.5, 0.5], ["In", "1c", 0.5, 0.5, 0]], "relaxed_in": "r²SCAN", "starting_structure": "a calculated one from the Alexandria database"}, "values": {"magnetic_order": "ferromagnetic", "kind_of_order_is_decided_in_this_method": true, "net_moment_μB_per_formula_unit": 0.45, "magnetisation_T": 0.039, "site_moments_μB": {"Ba": 0.09, "Rh": 0.09}, "spin_polarisation_at_fermi_level_percent": 34, "list_of_orders": [{"order": "parallel spins", "energy_meV_per_magnetic_atom": 0}, {"order": "no moments", "energy_meV_per_magnetic_atom": 11.1}]}, "ground_state": {"method": "r²SCAN", "program": "dft", "energy_above_hull_meV_per_atom": 66}, "notes_on_the_results": {"notes": ["By their coarse meshes of k-points, the list's energies can be several meV off.", "DFT often gives a metal weak moments that the real one lacks, so this one's may not be real.", "This is the lowest state found from six collinear starts. The list's distances and energies, per Rh, are from rougher runs with fewer k-points, on the structure relaxed from parallel spins. With the full k-points, and relaxed only where that promised a gain, the best other state lies 17.3 meV per Rh higher. Most of the moment lies outside the spheres of the atoms that count as magnetic, so these energies aren't couplings between those atoms' spins."]}}